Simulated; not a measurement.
{"material": "amorphous Sb₂₀Se₆₀Te₂₀", "nominal_atomic_percent": {"Sb": 20.0, "Se": 60.0, "Te": 20.0}, "how_its_cells_were_made": "A learned potential (a NEP) cooled 6 melts of about 100 atoms (starting temperature 1200 K) at 0.7 K/ps, under 0.3 GPa, and another, PET-MAD, annealed them. VASP, in r²SCAN+rVV10 without spin, then relaxed each glass's atoms and volume at 0 K. The melts were cooled under a load, which was chosen to bring six trial glasses near their measured densities. So fast a quench leaves more disorder than a real glass has, and the composition may really crystallise or unmix.", "cell": "Number 6 of 6. One cell's values scatter about the glass's.", "atoms_in_the_cell": {"Sb": 20, "Se": 60, "Te": 20}, "structure": {"method": "A learned potential's quench, last relaxed in r²SCAN+rVV10 by our DFT code.", "cubic_cell_side_angstrom": 14.61, "positions_angstrom": {"Sb": [[8.63, 0.3, 5.93], [3.75, 5.85, 7.0], [3.92, 13.95, 13.02], [13.92, 13.56, 1.09], [4.38, 11.0, 8.44], [11.82, 1.28, 9.18], [13.84, 2.29, 12.61], [2.54, 11.34, 1.83], [4.92, 5.27, 10.69], [5.74, 0.76, 9.77], [1.2, 3.57, 1.39], [7.46, 3.78, 8.17], [6.33, 10.51, 1.86], [5.16, 9.81, 13.02], [0.4, 6.96, 11.27], [11.78, 12.91, 12.4], [4.78, 5.78, 3.06], [3.07, 6.4, 13.89], [0.0, 12.03, 5.15], [0.39, 10.18, 9.02]], "Se": [[11.66, 3.85, 6.33], [1.34, 12.51, 9.95], [9.25, 5.4, 9.24], [2.81, 2.38, 3.06], [12.43, 6.34, 11.31], [6.96, 11.37, 14.09], [14.55, 7.29, 8.24], [6.51, 7.62, 3.69], [0.88, 5.64, 3.04], [2.59, 12.94, 6.3], [6.25, 9.62, 9.72], [6.49, 6.43, 12.58], [3.44, 7.47, 11.56], [8.36, 7.93, 6.83], [14.46, 9.61, 2.85], [3.16, 3.74, 8.43], [0.29, 9.59, 11.53], [7.7, 2.39, 4.68], [1.07, 4.81, 5.29], [5.22, 3.18, 0.6], [7.66, 13.68, 3.11], [13.64, 2.4, 2.4], [9.11, 3.68, 14.11], [0.52, 6.6, 13.92], [2.59, 8.36, 4.25], [11.25, 13.91, 3.12], [10.27, 12.0, 14.31], [6.53, 0.1, 12.89], [6.74, 3.04, 10.69], [2.65, 9.09, 8.37], [9.43, 5.73, 6.89], [12.07, 8.61, 6.06], [5.85, 6.47, 8.51], [12.21, 9.94, 2.29], [6.22, 14.02, 6.56], [0.76, 13.72, 3.29], [6.7, 4.69, 1.68], [11.34, 9.24, 10.04], [12.11, 5.72, 0.93], [5.44, 9.93, 6.28], [13.84, 0.51, 10.73], [3.77, 10.4, 4.65], [8.79, 1.43, 8.29], [1.11, 3.67, 11.3], [11.99, 3.17, 0.88], [3.68, 9.27, 0.55], [11.02, 3.01, 11.0], [0.35, 8.48, 5.02], [3.38, 0.7, 10.79], [3.73, 11.64, 11.86], [13.2, 3.29, 8.0], [4.12, 13.28, 1.33], [7.59, 8.26, 1.66], [11.35, 0.38, 14.0], [9.83, 6.16, 3.84], [10.05, 13.88, 10.74], [5.33, 4.67, 5.33], [8.45, 11.45, 3.12], [0.58, 11.5, 0.1], [13.65, 13.79, 6.88]], "Te": [[7.67, 11.7, 10.22], [11.48, 11.28, 8.61], [11.64, 1.58, 4.72], [8.89, 11.8, 7.74], [12.36, 5.96, 3.41], [1.13, 2.28, 4.97], [3.14, 3.63, 12.83], [1.36, 14.25, 8.06], [9.74, 2.74, 3.04], [9.87, 8.62, 4.9], [4.73, 1.78, 7.33], [9.78, 9.52, 13.88], [9.52, 1.48, 12.4], [12.12, 7.04, 8.78], [8.9, 5.74, 12.67], [5.23, 13.66, 4.01], [12.29, 8.62, 14.57], [1.07, 0.68, 14.19], [11.69, 12.0, 4.71], [6.62, 1.0, 0.64]]}}, "density": {"method": "The volume that VASP's r²SCAN+rVV10 gave after the learned potential's quench.", "known_error": "It was about 4% under the measured density in 32 chalcogenide glasses and films.", "g_per_cm3": 5.18}, "thermal_conductivity": {"method": "Calculated by the harmonic theory of Allen and Feldman, in r²SCAN+rVV10 without spin, by our plane-wave PAW DFT code. That relaxed the cell's atoms again at its volume, to 0.003 eV/Å, and found its force constants by perturbation theory, at 300 eV and Γ. They were interpolated to 4×4×4 wavevectors. The long-ranged forces of the Born charges are left out in this cell, where the filled and empty levels at that k-point, which may be a defect's, lie within 0.5 eV, and the levels there are smeared by 0.05 eV. A mode's diffusivity sums its couplings to the others by the heat flux, and we gave that sum's delta function a Gaussian's standard deviation of 0.31 meV, which is four spacings of the lower half of the modes. The modes have Bose–Einstein statistics, and the structure is frozen at every temperature. Anharmonicity, the long free paths of sound waves, any electrons' heat and a film's interfaces are left out.", "known_error": "It usually reads low, and it failed its check on changes. For about 35 chalcogenide glasses and films at room temperature, it gave a median of about 0.75 of the measured value, and 0.6 to 1.15 for eight in ten. Most bulk selenides read about 0.7, as did Ge₂Sb₂Te₅, the best-measured film, while one laboratory's films and two Te-rich glasses mostly read high. It followed the changes among bulk Ge–Ga–Se glasses, but among like tellurides it did worse than assuming none. Other temperatures are unchecked, and many such glasses soften or crystallise below 600 K.", "at_300_k_w_per_m_k": 0.147, "along_x_y_and_z_at_300_k_w_per_m_k": [0.145, 0.144, 0.153], "by_temperature_w_per_m_k": {"100 K": 0.137, "150 K": 0.143, "200 K": 0.145, "250 K": 0.147, "300 K": 0.147, "400 K": 0.148, "500 K": 0.148, "600 K": 0.148}}, "run_times": ["r²SCAN+rVV10 relaxation, perturbation theory and Allen–Feldman sums in our DFT code (100 atoms): 1,090 s on 16 vCPUs (AMD EPYC)."]}